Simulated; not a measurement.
{"formula": "YF3", "space_group": "Pnma", "property": "point defect", "of": {"defect": "Zr on Y's site"}, "method": {"name": "r²SCAN supercell at one k-point, searched from several starting structures in PBEsol, corrected for its size, and set against HSE06's band edges", "program": "VASP 6.6.1, with our DFT code for the band edges and the permittivity, and pydefect 0.10.1 for the correction", "known_error": "Twenty donors' levels were 0.15 eV from measured ones on average, but the seven deeper than 0.1 eV were 0.4 off and the worst 1.4; formation energies were 0.5 eV off for Schottky and Frenkel pairs, nearly all in halides, and a like calculation of neutral oxygen vacancies was 0.8 eV off."}, "notes": ["Charges from +1 to −3 were calculated, in a supercell of 96 atoms whose images lie 10.3 Å apart. There, at one mean-value k-point, away from Γ, VASP relaxed 33 defect structures with PBEsol, and then, with r²SCAN, the best at each charge that the defect held. A relaxation stops, often at its first step in the second functional, once it is predicted to gain under 4 meV more in the first or 8 meV in the second, and that gain is counted. One that runs out of steps may have up to 50 meV left. The size correction (after Kumagai and Oba) uses a static permittivity of 9.2 to 14.1 by axis.", "Only the nearest neighbours are listed, so longer bonds may be left out.", "The remaining notes are on the crystal's structure and ground state.", "The gap of a halide in r²SCAN is typically 25 to 35% too narrow, by our tests."], "caution": "Some of these results are doubtful; see the notes after them.", "structure": {"cell": {"a": 6.378, "b": 6.862, "c": 4.375}, "sites": [["Y", "4c", 0.1311, 0.25, 0.0621], ["F", "4c", 0.4775, 0.25, 0.912], ["F", "8d", 0.1653, 0.5632, 0.8798]], "relaxed_in": "r²SCAN", "starting_structure": "a measured one from the Crystallography Open Database"}, "values": {"stable_charges": null, "transition_levels": null, "formation_energy_with_fermi_level_at_valence_band_top_eV": null, "formation_energy_with_fermi_level_in_mid_gap_eV": null}, "ground_state": {"method": "r²SCAN", "program": "our DFT code", "energy_above_hull_meV_per_atom": 0, "magnetic_order": "none"}, "notes_on_the_results": {"notes": ["The band edges are HSE06's, by our DFT code, 10.3 eV apart. Aligned by the mean electrostatic potential, HSE06's valence-band top lies 1.10 eV below r²SCAN's, and its conduction-band bottom 0.48 eV above r²SCAN's, whose gap is 8.68 eV with the supercell's settings. Unless it is said below, a deep level stays put while those edges move, so its depth changes by that edge's shift.", "The defect's levels aren't settled, since at a charge of −3 a run didn't finish or didn't settle.", "The study goes on without counting those runs of the defect, so none of the numbers below is settled. As the Fermi level rises through the gap, the defect's charge goes from +1 to 0, then −2, then −3. (+1/0) lies 7.16 eV above the valence-band top and 3.10 eV below the conduction-band bottom. (0/−2) lies 9.30 eV above the valence-band top and 0.95 eV below the conduction-band bottom. It takes more than one electron at once, but there the charge −1 lies 0.08 eV higher, so near that a negative U isn't shown. (−2/−3) lies 9.78 eV above the valence-band top and 0.48 eV below the conduction-band bottom. A missing state could only deepen the donor level.", "At a charge of +1, it has 9 F at 2.12 to 2.32 Å, where Y had 9 F at 2.29 to 2.50 Å. At a charge of 0, with one unpaired electron and 94% of the atoms' spin on one Zr, it has 8 F at 2.20 to 2.27 Å, where Y had 9 F at 2.29 to 2.50 Å. At a charge of −2, with one unpaired electron and 85% of the atoms' spin on one Zr, it has 6 F at 2.22 to 2.33 Å, where Y had 9 F at 2.29 to 2.50 Å, and lies 0.7 Å off the site. At a charge of −3, it has 6 F at 2.24 to 2.33 Å, where Y had 9 F at 2.29 to 2.50 Å, and lies 0.8 Å off the site, and one F atom has moved 0.8 Å away from the defect's site.", "Formation energy, not settled: −1.38 eV with the Fermi level in mid-gap (−6.51 eV at the valence-band top and −1.73 eV at the conduction-band bottom), under the conditions of growth that favour the defect most, with chemical potentials, counted from the elements at 0 K, of 0.00 eV for Zr and −2.77 eV for Y, in equilibrium with elemental Zr and solid ZrF₄ from the Materials Project. Where the energy is below zero, the defect would form until it had moved the Fermi level.", "At a charge of 0 the defect can capture a hole from the valence-band top, which frees 7.16 eV. Its luminescence isn't settled, since its levels aren't, so these numbers are only for information. The atoms then move, by 3.9 amu^½ Å in mass-weighted distance, and give 1.68 eV to phonons, so the emission peaks at 5.48 eV. Of that relaxation, 0.57 eV is the correction for the cell's size, mostly for the ions' polarisation beyond it. The motion and its forces are only those within the cell. By the forces that set off that motion, the phonons' mean energy is 49 meV, and so the Huang–Rhys factor is 34. That makes the band 0.68 eV wide at half its height in the cold, and 0.79 eV at 300 K. The two states' parabolas cross 4.5 eV up, which is the classical barrier to capture without light. Any error in HSE06's gap passes into these energies.", "At a charge of −3 at least one starting structure didn't settle, or rearranged the whole cell, and is left out. Where Zr has a partly filled d or f shell, its levels are less sure, since r²SCAN misplaces such a shell."]}, "run_times": {"this_property": ["Our DFT code, r²SCAN single point (16 atoms, 48 k-points): 14 s on 4 vCPUs (Intel Xeon).", "Our DFT code, HSE06 single point with band energies (16 atoms, 45 k-points, bands at 8 k-points): 62 s on 16 vCPUs (AMD EPYC).", "Our DFT code, r²SCAN single point with band energies (16 atoms, 108 k-points, bands at 4 k-points): 7 s on 4 vCPUs (AMD EPYC).", "Our DFT code, r²SCAN DFPT Γ-point phonons, permittivity and Born charges with their ground state (16 atoms, 48 k-points, further k-points of its own for the field's response): 24 s on 16 vCPUs (AMD EPYC).", "pydefect, finite-size charge corrections, 35 runs: 2 to 4 s each on 4 vCPUs, summing to 91 s.", "Its runs, timed or not, include those on the perfect crystal, and any on an element, but not those behind its hull of competing phases."]}}